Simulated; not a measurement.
{"material": "amorphous SiO₂/largely crystalline HfO₂ with an oxide layer of 50% Al and 50% Ce, at 10.9×10¹⁴ cations/cm²", "family": "thinner and thicker dipole layers between amorphous silica and largely crystalline hafnia", "design": {"dopant": "Al", "codopant": "Ce", "share": 50, "cations": 12}, "added_cations_1e14_per_cm2": {"Al": 5.44, "Ce": 5.44}, "method": "Learned potentials made this structure. NEP89 quenched the two films, and PET-MAD relaxed them, and then, with every mass set to 25 u, melted the middle of the stack at 5000 K, held it at 3200 K for 4.5 ps, cooled it to 1400 K in 9 ps and then to 100 K, and relaxed it. r²SCAN at 500 eV (PAW, Γ point, dipole correction) then relaxed it for up to 12 steps, towards 0.12 eV/Å. Atoms tagged 0 stayed where the potentials put them, and those tagged 2 moved as one body. The undoped stacks' and crystalline oxides' values were calculated beforehand in the DFT code, with the same PAW files. A threshold shift is the vacuum step of a blank, which is the same stack with a layer of HfO₂, less this stack's. The blank's layer has as many cations as this one. What HSE06 adds to the blank is taken from a blank with eight. No cell was tested for whether bonds still join the silica to the hafnia.", "check_against_measurements": "At this dose the method failed its check. With La, Al and Y, mean shifts from the blank were 0.37 V off, where predicting no shift gives 0.29, though the three came out in the measured order. From the stack with no layer, which wasn't the check's zero, they were 0.20 V off. The measured values were interpolated or scaled from other doses, and the other elements and quantities are unchecked at this one. Measured with Al alone, in other stacks: +40 mV for each 10¹⁴/cm² (Suarez-Segovia et al., IEEE Electron Device Letters), and +0.12 V for 0.56 nm of its oxide (Zheng et al., IEEE Transactions on Electron Devices, 2022). No measured shift was compared for Ce.", "limits": "There is no silicon channel, gate metal or fixed charge, and the layer was put at the interface by hand. The potentials have no explicit long-range electrostatics. PET-MAD's energies favour large dipoles more than r²SCAN's do, so it probably exaggerates differences between layers. The slab's free faces can set its gap. The melt's height is fixed by an assumed volume for each oxide, which the added thickness mostly repeats.", "note": "This is one small glass. Its step scatters from glass to glass by 0.6 to 1.2 V, depending on the layer, so only the mean of many is a prediction. A state's shares are as the DFT code divides it among the atoms, and another division would give other shares.", "zero_of_the_shifts": "The blank only adds HfO₂ to HfO₂, which should shift nothing, yet its vacuum step lies 0.41 ± 0.05 V from that of the stack with no layer, for an unknown cause. So the zero of these shifts is unsure by about that much, and those from the blank were mostly more negative than the measured ones.", "threshold_shift_of_all_cells_V": {"mean": -0.475, "standard_error": 0.065, "cells": 122, "mean_from_the_stack_with_no_layer": -0.058}, "r2SCAN": {"vacuum_step_hafnia_less_silica_eV": -1.589, "slab_gap_eV": 1.419, "highest_filled_state_shares": {"Si": 0.02, "O": 0.95, "Hf": 0.0, "Ce": 0.01, "Al": 0.01}, "lowest_empty_state_shares": {"Si": 0.0, "O": 0.03, "Hf": 0.0, "Ce": 0.97, "Al": 0.0}, "threshold_shift_V": 0.884, "largest_force_left_eV_per_angstrom": 0.281, "dopants": {"Al": {"effective_coordination_number": 4.09, "oxygen_bond_angstrom": 1.792, "share_of_its_oxygens_on_Si": 0.57, "share_of_its_oxygens_on_Hf": 0.3}, "Ce": {"effective_coordination_number": 4.57, "oxygen_bond_angstrom": 2.221, "share_of_its_oxygens_on_Si": 0.32, "share_of_its_oxygens_on_Hf": 0.6}}, "Si_O_Si_bridges": 39, "oxygens_on_one_Si": 18, "O_O_bonds": 0}, "structure_from_the_learned_potentials": {"cell_angstrom": [10.5, 10.5, 30.0], "elements": "Si Si O O Si O Si O O O O O Si O O O Si O O O O Si O O Si O O O O O Si O O O O O O Si O O Si O O O Si O O O O O O Si O Si O O O Si O Si Si O Si Si Si Si Si O Si O Si O O O O Hf O Hf O O Hf O O Hf Hf Hf O Hf Hf O Hf O O O O O O O O Hf Hf O O O Hf Hf O Hf O O O O O Hf O O Hf Hf O O O Hf O O O O O Hf O O O Hf Hf O O O O Hf Hf Hf O O O O O O O O Ce O Al O O Al O O O O Al O O O O O O Ce Al Ce Ce O Ce Al O O O Al Ce", "tags": "111011001010100101001111001110011000111011100111001000000111101000000110222122221111121121111222212122212212221121122211112111211122212211212121111111111111111111111111111111111", "positions_angstrom": [[0.835, 4.855, 13.241], [9.966, 5.63, 10.624], [9.451, 10.245, 11.075], [8.092, 8.083, 7.684], [0.229, 2.995, 8.989], [0.894, 0.65, 12.61], [3.524, 4.917, 7.71], [3.116, 3.634, 6.765], [3.846, 7.77, 9.702], [4.098, 6.416, 5.218], [3.244, 0.59, 16.743], [0.769, 2.7, 5.789], [1.661, 7.902, 13.695], [2.774, 8.664, 6.188], [2.64, 6.227, 7.351], [7.827, 1.311, 9.432], [5.498, 5.743, 5.85], [0.16, 4.503, 9.642], [1.29, 6.825, 5.262], [4.812, 10.078, 5.782], [1.894, 9.562, 10.163], [4.318, 6.303, 10.282], [0.371, 5.646, 11.921], [4.468, 10.191, 10.61], [6.309, 0.128, 5.976], [5.06, 5.32, 7.357], [6.136, 7.275, 13.858], [8.434, 5.361, 11.181], [3.609, 5.077, 9.374], [6.863, 2.955, 7.419], [2.055, 2.389, 6.745], [5.159, 1.862, 9.246], [0.973, 8.549, 15.068], [10.346, 6.828, 7.603], [1.585, 2.335, 8.303], [8.13, 5.674, 8.697], [9.038, 6.972, 14.366], [6.884, 2.904, 11.702], [6.804, 3.7, 10.236], [6.619, 6.899, 5.794], [2.328, 1.637, 15.808], [10.301, 1.951, 10.116], [9.62, 7.404, 17.247], [3.594, 10.123, 8.217], [2.75, 7.057, 5.957], [9.778, 7.137, 9.972], [5.962, 6.205, 10.098], [8.317, 2.131, 11.814], [6.418, 1.572, 5.217], [9.166, 7.465, 5.362], [7.143, 0.254, 20.899], [3.431, 10.082, 6.611], [10.021, 4.987, 5.852], [7.791, 7.989, 6.077], [2.642, 0.963, 6.247], [6.151, 4.342, 5.243], [6.517, 0.387, 7.561], [6.496, 8.018, 15.29], [1.45, 6.246, 14.015], [3.414, 9.36, 9.679], [4.577, 1.322, 10.707], [9.66, 3.036, 7.772], [7.242, 5.244, 10.022], [9.029, 7.041, 8.523], [10.364, 6.546, 5.992], [6.956, 3.012, 5.786], [6.589, 1.735, 8.447], [8.534, 3.008, 5.39], [9.867, 3.431, 6.197], [1.717, 3.599, 12.947], [8.936, 1.208, 10.612], [7.341, 9.453, 5.524], [6.052, 7.387, 24.777], [8.444, 9.136, 22.77], [3.244, 0.386, 24.724], [5.657, 3.757, 19.475], [5.723, 2.137, 22.966], [9.861, 0.383, 23.255], [6.051, 0.387, 24.777], [3.194, 9.138, 22.768], [0.695, 7.265, 18.678], [8.814, 0.56, 17.207], [3.057, 2.966, 16.463], [2.91, 2.044, 20.656], [0.455, 3.928, 19.596], [7.195, 9.136, 24.354], [7.017, 9.228, 18.677], [8.31, 2.178, 20.644], [4.61, 7.387, 23.25], [1.879, 5.309, 18.917], [2.945, 9.091, 20.569], [1.834, 0.263, 20.623], [5.745, 1.77, 11.758], [5.723, 5.636, 22.965], [3.194, 2.138, 22.768], [0.802, 0.383, 24.78], [3.194, 5.64, 22.768], [3.244, 8.096, 13.787], [8.492, 3.888, 24.729], [8.331, 5.813, 20.646], [1.947, 5.634, 24.355], [6.051, 3.888, 24.779], [0.472, 9.135, 22.967], [9.189, 5.042, 16.586], [7.196, 5.636, 24.355], [1.947, 2.134, 24.355], [9.827, 5.675, 19.245], [7.196, 2.136, 24.356], [0.802, 3.885, 24.783], [3.242, 3.886, 24.723], [7.176, 4.087, 20.758], [9.613, 0.52, 20.949], [8.444, 2.138, 22.771], [5.578, 7.412, 19.317], [5.128, 8.788, 15.742], [3.244, 7.387, 24.726], [9.859, 7.384, 23.255], [4.61, 3.888, 23.251], [5.84, 0.707, 17.34], [9.529, 2.532, 18.948], [4.59, 5.54, 19.337], [3.013, 5.602, 20.652], [0.472, 5.635, 22.968], [9.904, 9.001, 19.247], [7.064, 7.522, 20.748], [9.542, 7.409, 21.219], [0.471, 2.135, 22.97], [5.723, 0.352, 19.501], [5.264, 3.654, 17.452], [4.443, 9.197, 19.18], [0.803, 7.384, 24.78], [1.948, 9.133, 24.354], [9.859, 3.884, 23.256], [4.348, 0.402, 21.123], [8.493, 7.387, 24.73], [8.493, 0.385, 24.728], [0.747, 1.427, 16.16], [8.407, 9.113, 20.622], [4.611, 0.388, 23.252], [10.453, 6.421, 15.625], [5.722, 9.137, 22.964], [1.847, 7.345, 20.499], [8.444, 5.639, 22.77], [9.64, 3.872, 21.162], [4.292, 1.975, 19.101], [4.351, 7.389, 21.053], [4.373, 7.187, 17.56], [1.666, 6.769, 16.875], [9.107, 2.602, 16.283], [1.577, 2.269, 19.075], [4.418, 6.771, 13.502], [1.862, 9.039, 18.492], [4.153, 5.714, 14.956], [0.695, 9.882, 11.35], [4.365, 3.728, 21.078], [3.186, 1.868, 11.283], [6.712, 4.023, 12.85], [0.744, 8.529, 12.539], [4.492, 1.963, 17.268], [6.972, 6.727, 16.202], [9.004, 1.316, 14.439], [7.168, 5.975, 18.794], [10.18, 4.547, 14.361], [6.845, 2.106, 19.276], [1.858, 3.878, 21.051], [3.693, 5.207, 16.858], [7.297, 10.161, 17.073], [9.946, 10.188, 14.231], [7.751, 5.241, 14.221], [7.515, 3.422, 15.419], [3.256, 8.792, 16.62], [2.168, 1.912, 12.706], [7.57, 9.241, 15.542], [4.076, 6.207, 11.877], [2.747, 1.435, 14.296], [8.219, 6.287, 17.415], [0.296, 0.428, 18.833]]}, "structure_after_r2SCAN": {"cell_angstrom": [10.5, 10.5, 30.0], "elements": "Si Si O O Si O Si O O O O O Si O O O Si O O O O Si O O Si O O O O O Si O O O O O O Si O O Si O O O Si O O O O O O Si O Si O O O Si O Si Si O Si Si Si Si Si O Si O Si O O O O Hf O Hf O O Hf O O Hf Hf Hf O Hf Hf O Hf O O O O O O O O Hf Hf O O O Hf Hf O Hf O O O O O Hf O O Hf Hf O O O Hf O O O O O Hf O O O Hf Hf O O O O Hf Hf Hf O O O O O O O O Ce O Al O O Al O O O O Al O O O O O O Ce Al Ce Ce O Ce Al O O O Al Ce", "tags": "111011001010100101001111001110011000111011100111001000000111101000000110222122221111121121111222212122212212221121122211112111211122212211212121111111111111111111111111111111111", "positions_angstrom": [[1.004, 4.956, 13.121], [9.996, 5.642, 10.58], [9.438, 10.262, 11.149], [8.092, 8.083, 7.684], [0.228, 2.983, 8.978], [0.976, 0.633, 12.469], [3.524, 4.917, 7.71], [3.116, 3.634, 6.765], [3.912, 7.772, 9.623], [4.098, 6.416, 5.218], [3.466, 0.794, 16.648], [0.769, 2.7, 5.789], [1.768, 8.01, 13.503], [2.774, 8.664, 6.188], [2.64, 6.227, 7.351], [7.815, 1.291, 9.456], [5.498, 5.743, 5.85], [0.164, 4.492, 9.622], [1.29, 6.825, 5.262], [4.812, 10.078, 5.782], [1.912, 9.534, 10.028], [4.34, 6.312, 10.238], [0.46, 5.715, 11.825], [4.478, 10.176, 10.614], [6.309, 0.128, 5.976], [5.06, 5.32, 7.357], [6.267, 7.445, 13.644], [8.476, 5.349, 11.184], [3.62, 5.074, 9.372], [6.863, 2.955, 7.419], [2.055, 2.389, 6.745], [5.163, 1.863, 9.238], [0.99, 8.675, 14.806], [10.346, 6.828, 7.603], [1.585, 2.335, 8.303], [8.13, 5.674, 8.697], [9.183, 7.188, 14.152], [6.859, 2.926, 11.684], [6.843, 3.683, 10.2], [6.619, 6.899, 5.794], [2.547, 1.85, 15.752], [10.292, 1.929, 10.107], [9.719, 7.561, 17.041], [3.594, 10.123, 8.217], [2.75, 7.057, 5.957], [9.762, 7.16, 9.97], [5.988, 6.189, 10.125], [8.306, 2.162, 11.837], [6.418, 1.572, 5.217], [9.166, 7.465, 5.362], [7.467, 0.471, 20.61], [3.431, 10.082, 6.611], [10.021, 4.987, 5.852], [7.791, 7.989, 6.077], [2.642, 0.963, 6.247], [6.151, 4.342, 5.243], [6.517, 0.387, 7.561], [6.622, 8.169, 15.08], [1.634, 6.358, 13.856], [3.457, 9.345, 9.64], [4.587, 1.311, 10.685], [9.66, 3.036, 7.772], [7.264, 5.232, 10.02], [9.029, 7.041, 8.523], [10.364, 6.546, 5.992], [6.956, 3.012, 5.786], [6.589, 1.735, 8.447], [8.534, 3.008, 5.39], [9.867, 3.431, 6.197], [1.81, 3.647, 12.847], [8.918, 1.234, 10.632], [7.341, 9.453, 5.524], [6.391, 7.621, 24.53], [8.783, 9.37, 22.523], [3.583, 0.62, 24.478], [6.04, 4.069, 19.229], [6.062, 2.37, 22.719], [10.2, 0.616, 23.008], [6.39, 0.621, 24.53], [3.533, 9.371, 22.521], [0.859, 7.543, 18.472], [9.0, 0.762, 17.113], [3.416, 3.166, 16.209], [3.27, 2.297, 20.427], [0.786, 4.144, 19.379], [7.534, 9.37, 24.108], [7.223, 9.399, 18.392], [8.626, 2.401, 20.397], [4.949, 7.62, 23.003], [2.231, 5.456, 18.652], [3.245, 9.312, 20.361], [2.174, 0.493, 20.371], [5.752, 1.762, 11.748], [6.062, 5.87, 22.718], [3.533, 2.371, 22.521], [1.141, 0.617, 24.534], [3.533, 5.873, 22.521], [3.337, 8.301, 13.627], [8.831, 4.121, 24.482], [8.648, 6.016, 20.418], [2.286, 5.867, 24.108], [6.39, 4.121, 24.532], [0.811, 9.369, 22.72], [9.252, 5.187, 16.347], [7.536, 5.869, 24.108], [2.286, 2.368, 24.108], [10.142, 5.873, 19.016], [7.535, 2.369, 24.109], [1.141, 4.118, 24.536], [3.581, 4.12, 24.476], [7.514, 4.292, 20.587], [9.95, 0.735, 20.706], [8.782, 2.371, 22.524], [5.83, 7.673, 19.072], [5.307, 9.016, 15.513], [3.582, 7.62, 24.479], [10.198, 7.618, 23.008], [4.95, 4.121, 23.004], [6.126, 0.948, 17.073], [9.859, 2.744, 18.724], [4.856, 5.786, 19.063], [3.315, 5.823, 20.406], [0.81, 5.868, 22.722], [10.158, 9.236, 18.963], [7.385, 7.731, 20.445], [9.875, 7.634, 20.95], [0.81, 2.368, 22.723], [6.014, 0.606, 19.25], [5.591, 3.91, 17.207], [4.715, 9.451, 18.98], [1.142, 7.618, 24.533], [2.287, 9.367, 24.107], [10.198, 4.118, 23.009], [4.687, 0.668, 20.886], [8.832, 7.62, 24.483], [8.832, 0.619, 24.481], [1.021, 1.872, 16.311], [8.712, 9.33, 20.382], [4.95, 0.622, 23.005], [10.58, 6.584, 15.45], [6.061, 9.371, 22.718], [2.152, 7.569, 20.208], [8.782, 5.872, 22.523], [9.969, 4.091, 20.926], [4.617, 2.233, 18.853], [4.665, 7.619, 20.811], [4.492, 7.481, 17.368], [1.775, 6.982, 16.672], [9.385, 2.665, 16.087], [1.926, 2.512, 18.889], [4.527, 6.962, 13.366], [2.095, 9.278, 18.206], [4.287, 6.001, 14.852], [0.768, 9.944, 11.203], [4.707, 3.988, 20.82], [3.199, 1.881, 11.219], [6.654, 4.125, 12.747], [0.82, 8.51, 12.302], [4.818, 2.221, 17.034], [7.072, 6.902, 16.022], [9.413, 1.113, 14.409], [7.383, 6.036, 18.6], [10.341, 4.706, 14.243], [7.152, 2.365, 19.042], [2.174, 4.126, 20.852], [3.899, 5.41, 16.756], [7.524, 10.337, 16.839], [9.712, 9.856, 13.745], [7.898, 5.304, 14.014], [7.827, 3.435, 15.015], [3.392, 8.999, 16.347], [2.18, 1.927, 12.633], [7.746, 9.38, 15.298], [4.059, 6.285, 11.828], [2.753, 1.499, 14.234], [8.34, 6.432, 17.186], [0.65, 0.69, 18.625]]}, "run_times": ["melt and quench of 2 cells with the learned potential PET-MAD, 64 runs (177 atoms): 2,208 to 4,843 s each on 4 vCPUs (AMD EPYC, Intel Xeon).", "r²SCAN relaxation, 127 runs (177 atoms): 506 to 12,526 s each on 16 vCPUs (AMD EPYC, Intel Xeon).", "HSE06 single point, 4 runs (177 atoms): 598 to 713 s each on 16 vCPUs (AMD EPYC).", "r²SCAN relaxation, with no result as it passed its time limit: 21,604 s on 16 vCPUs (AMD EPYC)."]}